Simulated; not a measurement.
{"formula": "MgO", "space_group": "Fm-3m", "property": "self-trapping of a carrier as a small polaron", "of": {"carrier": "electron"}, "method": {"name": "r²SCAN supercell at one k-point, searched from several distortions in PBEsol, with the carrier's self-interaction avoided by taking its energy from an orbital of the distorted, neutral cell and its forces from a run with a twentieth of it", "program": "VASP 6.6.1, with our DFT code for the permittivities", "known_error": "In 34 cases in oxides and halides, of which only three were free holes, it agreed with measurement on whether a carrier traps itself."}, "notes": ["A starting distortion around a single atom was calculated for Mg, and for no other element.", "The remaining notes are on the crystal's structure and ground state.", "The gap in r²SCAN is typically 20 to 30% too narrow, by our tests."], "caution": "The crystal's structure or ground state is in some doubt; see the notes after the results.", "structure": {"cell": {"a": 4.204}, "sites": [["Mg", "4a", 0, 0, 0], ["O", "4b", 0.5, 0.5, 0.5]], "relaxed_in": "r²SCAN", "starting_structure": "a measured one from the Crystallography Open Database"}, "values": {"trapping_energy_eV": 0.0}, "ground_state": {"method": "r²SCAN", "program": "our DFT code", "energy_above_hull_meV_per_atom": 0, "magnetic_order": "none"}, "notes_on_the_results": {"notes": ["The supercell has 78 atoms, and its images lie 9.9 Å apart. In that cell, at one mean-value k-point, away from Γ, VASP relaxed two starting distortions with PBEsol, in which none bound the electron, and then the likeliest of them with r²SCAN. In r²SCAN, at that k-point, the undistorted cell's lowest empty orbital is 58% on O and 42% on Mg, counting only what lies within spheres about the atoms, which would miss much of it if it is s-like.", "No self-trapped electron was found. From the likeliest starting structure it spread too far to count as localised in both functionals, even when the forces that it exerts on the atoms were artificially increased. So the trapping energy is given as 0. A large polaron, wider than the cell, isn't ruled out.", "The remaining notes are on the crystal's structure and ground state.", "Learned potentials relaxed some other structures of this formula and put them higher, and DFT didn't calculate them, so one may still be lower."]}, "run_times": {"this_property": ["Our DFT code, r²SCAN single point (2 atoms, 8×8×8 k-mesh): 4 s on 4 vCPUs (Intel Xeon).", "Our DFT code, r²SCAN DFPT Γ-point phonons, permittivity and Born charges with their ground state (2 atoms, 8×8×8 k-mesh, 8×8×8 k-mesh for the density and further k-points of its own for the field's response): 7 s on 4 vCPUs (Intel Xeon).", "pydefect, finite-size charge corrections: 3 s on 4 vCPUs (AMD EPYC)."]}}